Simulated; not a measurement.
{"material": "Pd(001) on TiN(110) (rock salt structure)", "family": "metal films on conducting carbides and nitrides", "design": {"metal": "Pd(001)", "substrate": "TiN(110)"}, "interface": "Pd(001) on TiN(110) (rock salt structure)", "metal_structure": "fcc", "model": "A clean film on a clean face, at 0 K. It is strained to a common cell with at least six of its atoms to a layer, and never to a smaller one or a multiple of that, even where the two lattices match, so it usually meets the face at many different sites. The work of adhesion is the work to part them, or twice the metal's surface energy if that is less. The contact angle follows from it by the Young–Dupré equation.", "method": "r²SCAN+rVV10 with PAW at 450 eV, in the DFT code. The learned potential PET-MAD searched for the face's reconstruction and the film's placing, and DFT relaxed the lowest that it found, with the ceramic's lower half held and the film's outer layers rigid. There is no dipole correction. Each material's crystal and surface energy, and an insulator's band edges, were calculated once beforehand, and aren't among this design's timed runs.", "check_against_measurements": {"summary": "The work of adhesion was compared with published wetting, mostly read at second hand (Samsonov 1980, Xiao 1996, Nicholas 1998, Frage 2002, and others). Nearly all is of liquid drops, whose works were divided by 0.78, the median ratio of the liquids' measured tensions to the calculated surface energies. Only six pairs on these crystals were scored, too few for a verdict. Changes between Ag, Cu, Co and Ni on TiN were 0.89 J/m² off, against 1.68 for predicting none. The one change of substrate was 2.7 J/m² off, against a single doubtful angle for Co on ZrN, so the least change is supported only for a change of metal. On TiN and TiC, Ag, Cu, Co and Sn came out 0.5 to 1.2 J/m² too high. Pairs that reacted in the laboratory or were disputed were left out, though some are allowed here, such as Co on TiC. The angle was not scored, and the height is unchecked. Those six are all on the rock salt structure. Two that were found later, Cu on Mo₂C and Ag on Ti₂SnC, were missed by 0.1 and 0.2 J/m². The second was calculated to wet fully, so its value is just twice silver's surface energy. The other structures are unchecked, as are films of Sb, Bi and compounds.", "properties": {"work of adhesion": {"bar": "missed, with an error in a change of 1.30 J/m² where at most 0.45 was allowed, on 4 independent changes where 8 were needed", "least_change_taken_as_resolved": "1.5 J/m²"}}}, "work_of_adhesion_J_per_m2": 3.47, "work_to_part_J_per_m2": 3.47, "work_to_part_before_sides_relax_J_per_m2": 3.83, "work_to_part_by_PET_MAD_J_per_m2": 3.06, "given_back_as_sides_relax_J_per_m2": {"film": 0.1, "ceramic": 0.26}, "contact_angle_degrees": 49, "metal_surface_energy_J_per_m2": 2.1, "ceramic_surface_energy_mean_of_both_faces_J_per_m2": 3.23, "first_layer_above_highest_ceramic_atom_angstrom": 2.01, "first_layer_to_nearest_ceramic_atom": {"Pd–Ti": {"least_angstrom": 2.32, "mean_angstrom": 2.54, "film_atoms": 10, "film_atoms_near_the_least": 7, "near_means_within_angstrom": 0.35}, "Pd–N": {"least_angstrom": 2.11, "mean_angstrom": 2.58, "film_atoms": 10, "film_atoms_near_the_least": 5, "near_means_within_angstrom": 0.35}}, "in_the_top_angstrom_of_a_cell_of_the_bare_face": "1 N and 1 Ti", "area_angstrom2": 75.7, "film_principal_strains": [0.03, -0.0289], "angle_as_laid_between_film_shortest_in_plane_bond_and_face_shortest_repeat_degrees": 27.9, "k_mesh": [4, 2, 1], "structure_relaxed_by_PET_MAD": {"cell_angstrom": [[5.975, 0.0, 0.0], [0.0, 12.675, 0.0], [0.0, 0.0, 26.441]], "elements": ["Ti", "Ti", "Ti", "Ti", "Ti", "Ti", "N", "N", "N", "N", "N", "N", "Ti", "Ti", "Ti", "Ti", "Ti", "Ti", "N", "N", "N", "N", "N", "N", "Ti", "Ti", "Ti", "Ti", "Ti", "Ti", "N", "N", "N", "N", "N", "N", "Ti", "Ti", "Ti", "Ti", "Ti", "Ti", "N", "N", "N", "N", "N", "N", "Ti", "Ti", "Ti", "Ti", "Ti", "Ti", "N", "N", "N", "N", "N", "N", "Ti", "Ti", "Ti", "Ti", "Ti", "Ti", "N", "N", "N", "N", "N", "N", "Pd", "Pd", "Pd", "Pd", "Pd", "Pd", "Pd", "Pd", "Pd", "Pd", "Pd", "Pd", "Pd", "Pd", "Pd", "Pd", "Pd", "Pd", "Pd", "Pd", "Pd", "Pd", "Pd", "Pd", "Pd", "Pd", "Pd", "Pd", "Pd", "Pd", "Pd", "Pd", "Pd", "Pd", "Pd", "Pd", "Pd", "Pd", "Pd", "Pd"], "positions_angstrom": [[1.494, 2.112, 5.639], [1.494, 6.337, 5.639], [1.494, 10.562, 5.639], [4.481, 2.112, 5.639], [4.481, 6.337, 5.639], [4.481, 10.562, 5.639], [1.494, 0.001, 5.5], [1.494, 4.226, 5.5], [1.494, 8.451, 5.5], [4.481, 0.001, 5.5], [4.481, 4.226, 5.5], [4.481, 8.451, 5.5], [5.974, -0.0, 6.86], [5.974, 4.225, 6.86], [5.974, 8.45, 6.86], [2.987, -0.0, 6.86], [2.987, 4.225, 6.86], [2.987, 8.45, 6.86], [5.975, 2.112, 6.949], [5.975, 6.338, 6.949], [5.975, 10.563, 6.949], [2.988, 2.112, 6.949], [2.988, 6.338, 6.949], [2.988, 10.563, 6.949], [1.494, 2.113, 8.447], [1.494, 6.338, 8.447], [1.494, 10.563, 8.447], [4.481, 2.113, 8.447], [4.481, 6.338, 8.447], [4.481, 10.563, 8.447], [1.494, 0.0, 8.447], [1.494, 4.225, 8.447], [1.494, 8.45, 8.447], [4.481, 0.0, 8.447], [4.481, 4.225, 8.447], [4.481, 8.45, 8.447], [-0.015, 0.006, 9.943], [-0.007, 4.227, 9.966], [0.012, 8.445, 9.947], [2.975, 0.005, 9.932], [2.982, 4.227, 9.961], [2.998, 8.447, 9.942], [-0.01, 2.117, 9.95], [0.005, 6.334, 9.957], [0.006, 10.562, 9.926], [2.973, 2.115, 9.949], [2.998, 6.337, 9.955], [2.992, 10.562, 9.934], [1.47, 2.115, 11.518], [1.516, 6.334, 11.517], [1.485, 10.563, 11.47], [4.452, 2.117, 11.499], [4.484, 6.336, 11.533], [4.501, 10.553, 11.466], [1.464, -0.006, 11.487], [1.475, 4.224, 11.516], [1.529, 8.454, 11.487], [4.454, -0.006, 11.474], [4.479, 4.219, 11.516], [4.51, 8.452, 11.494], [-0.037, 12.646, 12.888], [-0.012, 4.214, 12.999], [0.036, 8.468, 12.906], [2.962, 12.627, 12.847], [2.975, 4.203, 12.935], [3.02, 8.521, 12.901], [5.94, 2.098, 12.84], [5.997, 6.346, 12.852], [5.989, 10.564, 12.759], [2.957, 2.09, 12.853], [3.003, 6.359, 12.86], [3.004, 10.571, 12.87], [7.632, 3.714, 15.065], [5.452, 2.181, 14.891], [8.869, 1.28, 14.934], [6.33, 6.177, 14.921], [10.138, 4.659, 15.077], [7.647, 9.661, 14.901], [5.073, 8.681, 15.083], [8.844, 7.083, 14.935], [6.658, 12.32, 15.105], [9.989, 11.324, 14.865], [9.496, 2.89, 17.041], [7.099, 1.632, 17.033], [4.692, 0.377, 16.958], [8.24, 5.447, 17.048], [5.884, 4.164, 17.058], [9.384, 9.242, 17.031], [7.043, 7.95, 16.983], [4.652, 6.699, 17.038], [8.322, 11.755, 17.044], [5.852, 10.504, 16.996], [7.664, 3.53, 18.996], [5.274, 2.263, 18.996], [8.859, 0.995, 18.996], [6.469, 6.065, 18.996], [10.054, 4.798, 18.996], [7.664, 9.868, 18.996], [5.274, 8.6, 18.996], [8.859, 7.333, 18.996], [6.469, 12.403, 18.996], [10.054, 11.136, 18.996], [9.456, 2.897, 20.941], [7.066, 1.629, 20.941], [4.676, 0.362, 20.941], [8.261, 5.432, 20.941], [5.871, 4.164, 20.941], [9.456, 9.234, 20.941], [7.066, 7.967, 20.941], [4.676, 6.699, 20.941], [8.261, 11.769, 20.941], [5.871, 10.502, 20.941]]}, "structure_relaxed_by_DFT": {"cell_angstrom": [[5.975, 0.0, 0.0], [0.0, 12.675, 0.0], [0.0, 0.0, 26.441]], "elements": ["Ti", "Ti", "Ti", "Ti", "Ti", "Ti", "N", "N", "N", "N", "N", "N", "Ti", "Ti", "Ti", "Ti", "Ti", "Ti", "N", "N", "N", "N", "N", "N", "Ti", "Ti", "Ti", "Ti", "Ti", "Ti", "N", "N", "N", "N", "N", "N", "Ti", "Ti", "Ti", "Ti", "Ti", "Ti", "N", "N", "N", "N", "N", "N", "Ti", "Ti", "Ti", "Ti", "Ti", "Ti", "N", "N", "N", "N", "N", "N", "Ti", "Ti", "Ti", "Ti", "Ti", "Ti", "N", "N", "N", "N", "N", "N", "Pd", "Pd", "Pd", "Pd", "Pd", "Pd", "Pd", "Pd", "Pd", "Pd", "Pd", "Pd", "Pd", "Pd", "Pd", "Pd", "Pd", "Pd", "Pd", "Pd", "Pd", "Pd", "Pd", "Pd", "Pd", "Pd", "Pd", "Pd", "Pd", "Pd", "Pd", "Pd", "Pd", "Pd", "Pd", "Pd", "Pd", "Pd", "Pd", "Pd"], "positions_angstrom": [[1.494, 2.112, 5.639], [1.494, 6.337, 5.639], [1.494, 10.562, 5.639], [4.481, 2.112, 5.639], [4.481, 6.337, 5.639], [4.481, 10.562, 5.639], [1.494, 0.001, 5.5], [1.494, 4.226, 5.5], [1.494, 8.451, 5.5], [4.481, 0.001, 5.5], [4.481, 4.226, 5.5], [4.481, 8.451, 5.5], [5.974, -0.0, 6.86], [5.974, 4.225, 6.86], [5.974, 8.45, 6.86], [2.987, -0.0, 6.86], [2.987, 4.225, 6.86], [2.987, 8.45, 6.86], [5.975, 2.112, 6.949], [5.975, 6.338, 6.949], [5.975, 10.563, 6.949], [2.988, 2.112, 6.949], [2.988, 6.338, 6.949], [2.988, 10.563, 6.949], [1.494, 2.113, 8.447], [1.494, 6.338, 8.447], [1.494, 10.563, 8.447], [4.481, 2.113, 8.447], [4.481, 6.338, 8.447], [4.481, 10.563, 8.447], [1.494, 0.0, 8.447], [1.494, 4.225, 8.447], [1.494, 8.45, 8.447], [4.481, 0.0, 8.447], [4.481, 4.225, 8.447], [4.481, 8.45, 8.447], [-0.011, 0.002, 9.971], [-0.004, 4.224, 9.982], [0.013, 8.441, 9.971], [2.981, 0.001, 9.957], [2.985, 4.224, 9.973], [3.0, 8.441, 9.962], [-0.013, 2.114, 9.944], [0.007, 6.331, 9.948], [0.004, 10.559, 9.929], [2.974, 2.11, 9.943], [2.996, 6.335, 9.948], [2.993, 10.56, 9.931], [1.47, 2.104, 11.506], [1.526, 6.336, 11.52], [1.48, 10.559, 11.469], [4.443, 2.102, 11.506], [4.487, 6.336, 11.517], [4.512, 10.56, 11.47], [1.469, -0.009, 11.462], [1.48, 4.221, 11.493], [1.526, 8.448, 11.467], [4.455, -0.004, 11.457], [4.48, 4.216, 11.493], [4.509, 8.453, 11.469], [-0.032, 12.659, 12.896], [-0.009, 4.21, 12.941], [0.033, 8.454, 12.908], [2.957, 12.612, 12.853], [2.98, 4.198, 12.923], [3.025, 8.531, 12.874], [5.946, 2.093, 12.83], [5.992, 6.342, 12.834], [5.993, 10.557, 12.754], [2.956, 2.096, 12.841], [3.006, 6.343, 12.848], [3.002, 10.563, 12.855], [7.668, 3.622, 15.039], [5.378, 2.286, 14.867], [8.889, 1.169, 14.934], [6.386, 6.076, 14.888], [10.078, 4.744, 15.055], [7.593, 9.768, 14.844], [5.143, 8.596, 15.091], [8.812, 7.189, 14.91], [6.579, 12.407, 15.113], [10.062, 11.226, 14.815], [9.507, 2.888, 16.976], [7.086, 1.656, 16.977], [4.679, 0.382, 16.927], [8.229, 5.458, 16.979], [5.88, 4.175, 16.976], [9.385, 9.254, 16.932], [7.061, 7.952, 16.93], [4.655, 6.699, 16.978], [8.321, 11.768, 16.944], [5.856, 10.504, 16.941], [7.666, 3.538, 18.91], [5.276, 2.27, 18.91], [8.862, 1.003, 18.91], [6.471, 6.073, 18.91], [10.056, 4.805, 18.91], [7.666, 9.875, 18.91], [5.276, 8.608, 18.91], [8.862, 7.34, 18.91], [6.471, 12.41, 18.91], [10.056, 11.143, 18.91], [9.459, 2.904, 20.856], [7.069, 1.636, 20.856], [4.679, 0.369, 20.856], [8.264, 5.439, 20.856], [5.874, 4.172, 20.856], [9.459, 9.242, 20.856], [7.069, 7.974, 20.856], [4.679, 6.707, 20.856], [8.264, 11.777, 20.856], [5.874, 10.509, 20.856]]}, "run_times": ["search of a film's placings with PET-MAD (112 atoms): 57 s on 16 vCPUs (AMD EPYC).", "r²SCAN+rVV10 relaxation of a slab, 5 runs (40 to 112 atoms): 31 to 361 s each on 16 vCPUs (AMD EPYC, Intel Xeon)."]}